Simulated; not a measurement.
{"formula": "Ni2RhTe3", "space_group": "P2_1/m", "property": "band gap", "method": {"name": "HSE06, without phonons or spin–orbit coupling", "program": "dft", "known_error": "In our tests HSE06 left no gap in two magnets that are measured to have one of about 1 eV or more."}, "notes": ["The calculation keeps the crystal's symmetry, so it could miss a gap that needs orbitals or charges to order, or atoms to pair.", "Spin–orbit coupling, which is left out, can open a gap in a partly filled 4d or 5d shell.", "An atomic sphere holds only a third to three quarters of a 4d or 5d ion's spin.", "The remaining notes are on the crystal's structure and ground state.", "r²SCAN+rVV10 can give a metal moments that are too large, or that the real one lacks, and can choose the wrong order."], "caution": "Some of these results are doubtful; see the notes after them.", "values": {"band_gap_eV": 0.0, "sizes_of_the_largest_moments_within_atomic_spheres_μB": {"Ni": 0.74, "Rh": 0.18}}, "structure": {"cell": {"a": 7.306, "b": 3.646, "c": 9.925, "beta": 105.8}, "sites": [["Ni", "2e", 0.0446, 0.25, 0.4258], ["Ni", "2e", 0.5912, 0.25, 0.0878], ["Rh", "2e", 0.2282, 0.25, 0.7048], ["Te", "2e", 0.5927, 0.25, 0.8353], ["Te", "2e", 0.7188, 0.25, 0.4859], ["Te", "2e", 0.9446, 0.25, 0.1709]], "relaxed_in": "r²SCAN+rVV10", "starting_structure": "a calculated one from the Alexandria database"}, "ground_state": {"method": "r²SCAN+rVV10", "program": "dft", "energy_above_hull_meV_per_atom": 75, "band_gap_eV": 0.0, "band_gap_with_spin_orbit_eV": 0.0, "magnetic_order": "antiferromagnetic"}, "notes_on_the_results": {"notes": ["HSE06's run for the gap ends with other moments than the ground state's: the moment on one Ni goes from 0.07 to 0.61 μB."]}, "run_times": {"this_property": ["HSE06 single point with band energies, 2 runs (24 atoms, 30 k-points, bands at 12 k-points, spin-polarised): 4.5 to 6.5 min each on 32 vCPUs (Intel Xeon).", "PBEsol+U single point, 2 runs (24 atoms, 6 k-points, spin-polarised): 9 to 16 s each on 4 vCPUs.", "PBEsol+U search for the lowest filling of the orbitals (24 atoms, 6 k-points, spin-polarised, light settings): 11 min on 4 vCPUs (Intel Xeon).", "Together these used 6.7 vCPU-hours."]}}